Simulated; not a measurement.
{"material": "amorphous Hf₀.₆Ti₀.₄O₂ on Si", "family": "amorphous insulators on silicon, germanium and other cubic channels", "design": {"channel": "Si", "host": "Hf", "guest": "Ti", "share": 0.4, "nitrogen": 0}, "what": "one periodic stack of amorphous Hf₀.₆Ti₀.₄O₂ and Si(001), with two interfaces", "formula": "Hf22Ti15O90Si88", "method": "A stack is periodic, with two abrupt interfaces on Si(001), and has no native oxide, interlayer, hydrogen or fixed charge. The insulator has just enough extra anions to take the electrons of the faces' cut bonds. The insulator was melted and quenched between the faces by the learned potential PET-MAD, with every mass set to 25 u, under restraints that keep the channel whole, its back bonds free of anions, the anions apart and the film unpolarised. Then r²SCAN relaxed it for up to about eight steps at one k-point, with the channel's inner planes held, and lined up the two sides by the potentials at their atoms. The insulator's edges are medians over 6 cells of the glass alone, which PET-MAD quenched and r²SCAN relaxed. They are from PBE0 with 1/ε∞ of exact exchange, in one snapshot of PET-MAD's zero-point and 300 K vibrations. The channel's edges are HSE06's at r²SCAN's lattice, with the valence edge raised as spin–orbit coupling raises r²SCAN's. The code is our DFT code, but for the channel's lattice and spin–orbit shift and the glass's ε∞, which are VASP's.", "check_against_measurements": {"summary": "This method failed its check, against internal photoemission from one group on 12 channels and photoemission from seven groups on silicon. Between channels, a change in the insulator's conduction edge over the channel's valence edge was 0.68 eV off (root mean square), where 0.5 was allowed and predicting no change gives 0.70. A change of insulator was 0.69 eV off for electrons, against 0.64, and 0.87 for holes, against 0.92. Without silica, both were about twice as far off as predicting no change. Against internal photoemission, the conduction edges of insulators other than silica lay 0.5 eV too low on silicon, on average, and 0.5 eV too high on germanium. Barriers for holes were 0.7 eV too high on average, and Al₂O₃'s and HfO₂'s on silicon 0.9 to 2.3 eV too high. Nine of the alloy channels weren't compared, SiGe among them. The channel's gap, which the barrier for electrons subtracts, is unchecked, as are the density, the permittivity and the bonds.", "properties": {}}, "caveats": ["The potential feels no long-range field, and it sets where the ions near the interface end up, and so the interface's dipole. Melting eight pairs again in r²SCAN moved their mean barriers by up to 0.7 eV, and the standard errors leave that out.", "A stack has a gap if r²SCAN gives it over 0.3 eV at its one k-point. The others are averaged in, and the mean is unsound if they are the majority.", "By our own rule, a cell is partly crystallised if its cations' strongest Bragg peak is over half a perfect crystal's. Glassy ones have 0.15 to 0.4 of it, and some lie between.", "The hybrid's gaps of these glasses can miss those of real films by about 2 eV either way. Silica's is 9.9 eV against a measured 8.9 (Afanas'ev and Stesmans, 2000)."], "against_photoemission": "This very pair wasn't compared. In the check's HfO₂ on Si, the insulator's conduction edge over the channel's valence edge is 0.65 eV below the median of 3 series of measurements (whose values span 0.1 eV), and the barrier for holes is 1.12 eV above the median of 6 series of measurements (whose values span 0.6 eV). In the check's Hf₀.₇Si₀.₃O₂ on Si, the insulator's conduction edge over the channel's valence edge is 0.37 eV below the median of 2 series of measurements (whose values span 0.5 eV), and the barrier for holes is 1.20 eV above the median of 2 series of measurements (whose values span 0.6 eV). In the check's Hf₀.₉Si₀.₁O₂ on Si, the insulator's conduction edge over the channel's valence edge is 0.25 eV below one group's measured value, and the barrier for holes is 0.63 eV above one group's measured value. This design may miss by another amount.", "this_stack": {"electron_barrier_ev": 1.587, "hole_barrier_ev": 2.629, "r2scan_gap_at_one_k_point_ev": 0.291}, "mean_of_all_stacks": {"electron_barrier_ev": 0.725, "hole_barrier_ev": 3.49, "percent_with_a_gap": 60.0}, "partly_crystallised": false, "strongest_bragg_peak_of_the_cations": 0.413, "mean_atom_of_the_channel_faces": {"bonds_to_insulator_anions": 1.875, "bonds_to_insulator_cations": 0.0, "bonds_along_the_face": 0.0, "share_with_under_four_bonds": 0.125}, "largest_force_left_ev_angstrom": 0.051, "quench_ps": 14.1, "structure_from_learned_potential": {"lattice_angstrom": [[10.88, 0.0, 0.0], [0.0, 10.88, 0.0], [0.0, 0.0, 30.12]], "sites_fractional": [["Si", 0.0172, 0.0237, 0.4482], ["Si", 0.2273, 0.2284, 0.4483], ["Si", 0.959, 0.4701, 0.4538], ["Si", 0.2787, 0.7634, 0.4503], ["Si", 0.474, 0.9854, 0.4584], ["Si", 0.7663, 0.2454, 0.4443], ["Si", 0.5378, 0.5411, 0.4527], ["Si", 0.7118, 0.7091, 0.4541], ["Si", 0.121, 0.3806, 0.4081], ["Si", 0.3735, 0.1198, 0.4064], ["Si", 0.1264, 0.8705, 0.4081], ["Si", 0.3867, 0.6272, 0.4042], ["Si", 0.62, 0.3735, 0.4083], ["Si", 0.8808, 0.1188, 0.3985], ["Si", 0.6221, 0.8748, 0.4118], ["Si", 0.8648, 0.6204, 0.4075], ["Si", 0.004, 0.2552, 0.3595], ["Si", 0.2482, 0.9958, 0.3612], ["Si", 0.9965, 0.7475, 0.3635], ["Si", 0.2518, 0.5009, 0.3627], ["Si", 0.4964, 0.2494, 0.3623], ["Si", 0.7456, 0.9921, 0.3615], ["Si", 0.505, 0.7564, 0.3607], ["Si", 0.746, 0.495, 0.3611], ["Si", 0.125, 0.125, 0.3161], ["Si", 0.375, 0.375, 0.3161], ["Si", 0.125, 0.625, 0.3161], ["Si", 0.375, 0.875, 0.3161], ["Si", 0.625, 0.125, 0.3161], ["Si", 0.875, 0.375, 0.3161], ["Si", 0.625, 0.625, 0.3161], ["Si", 0.875, 0.875, 0.3161], ["Si", 0.0, 0.0, 0.2709], ["Si", 0.25, 0.25, 0.2709], ["Si", 0.0, 0.5, 0.2709], ["Si", 0.25, 0.75, 0.2709], ["Si", 0.5, 0.0, 0.2709], ["Si", 0.75, 0.25, 0.2709], ["Si", 0.5, 0.5, 0.2709], ["Si", 0.75, 0.75, 0.2709], ["Si", 0.125, 0.375, 0.2258], ["Si", 0.375, 0.125, 0.2258], ["Si", 0.125, 0.875, 0.2258], ["Si", 0.375, 0.625, 0.2258], ["Si", 0.625, 0.375, 0.2258], ["Si", 0.875, 0.125, 0.2258], ["Si", 0.625, 0.875, 0.2258], ["Si", 0.875, 0.625, 0.2258], ["Si", 0.0, 0.25, 0.1806], ["Si", 0.25, 0.0, 0.1806], ["Si", 0.0, 0.75, 0.1806], ["Si", 0.25, 0.5, 0.1806], ["Si", 0.5, 0.25, 0.1806], ["Si", 0.75, 0.0, 0.1806], ["Si", 0.5, 0.75, 0.1806], ["Si", 0.75, 0.5, 0.1806], ["Si", 0.125, 0.125, 0.1355], ["Si", 0.375, 0.375, 0.1355], ["Si", 0.125, 0.625, 0.1355], ["Si", 0.375, 0.875, 0.1355], ["Si", 0.625, 0.125, 0.1355], ["Si", 0.875, 0.375, 0.1355], ["Si", 0.625, 0.625, 0.1355], ["Si", 0.875, 0.875, 0.1355], ["Si", 0.0013, 0.9994, 0.0879], ["Si", 0.2516, 0.249, 0.0879], ["Si", 0.9977, 0.5024, 0.0903], ["Si", 0.2487, 0.7524, 0.0906], ["Si", 0.4973, 0.006, 0.0893], ["Si", 0.7503, 0.2491, 0.09], ["Si", 0.5017, 0.4992, 0.0887], ["Si", 0.7508, 0.7502, 0.0879], ["Si", 0.1204, 0.3753, 0.0456], ["Si", 0.3824, 0.1334, 0.0391], ["Si", 0.1347, 0.8804, 0.0419], ["Si", 0.3722, 0.6263, 0.046], ["Si", 0.6304, 0.3749, 0.0432], ["Si", 0.8723, 0.1241, 0.0434], ["Si", 0.6222, 0.8804, 0.0449], ["Si", 0.8809, 0.6279, 0.0414], ["Si", 0.9799, 0.2671, 0.9992], ["Si", 0.2817, 0.9853, 0.994], ["Si", 0.035, 0.7316, 0.9978], ["Si", 0.2302, 0.5168, 0.0018], ["Si", 0.5328, 0.2393, 0.9921], ["Si", 0.7266, 0.0205, 0.9975], ["Si", 0.4759, 0.7727, 0.0027], ["Si", 0.7769, 0.4761, 0.9984], ["O", 0.5062, 0.3035, 0.9446], ["Ti", 0.6642, 0.5638, 0.8055], ["O", 0.7062, 0.9607, 0.5559], ["O", 0.805, 0.2041, 0.65], ["Hf", 0.4451, 0.5904, 0.7323], ["O", 0.5708, 0.2245, 0.6961], ["O", 0.6387, 0.5827, 0.7384], ["O", 0.0399, 0.9685, 0.6932], ["O", 0.8408, 0.8689, 0.7517], ["O", 0.2543, 0.7828, 0.5994], ["O", 0.0407, 0.7634, 0.6545], ["O", 0.0281, 0.0831, 0.786], ["O", 0.3617, 0.571, 0.5819], ["Hf", 0.7215, 0.9549, 0.7958], ["Hf", 0.8164, 0.3112, 0.808], ["O", 0.0288, 0.2062, 0.6844], ["Hf", 0.997, 0.4098, 0.5657], ["O", 0.2869, 0.614, 0.7655], ["Ti", 0.1366, 0.1353, 0.9115], ["Ti", 0.6403, 0.3632, 0.7244], ["O", 0.9757, 0.3413, 0.7713], ["Ti", 0.4964, 0.7874, 0.8182], ["O", 0.4662, 0.4916, 0.4962], ["O", 0.132, 0.6225, 0.9838], ["O", 0.3651, 0.1027, 0.5839], ["O", 0.6382, 0.1892, 0.5763], ["O", 0.7879, 0.7122, 0.9005], ["Hf", 0.8164, 0.4913, 0.8922], ["O", 0.8295, 0.7105, 0.691], ["O", 0.2178, 0.2543, 0.7579], ["Hf", 0.438, 0.7238, 0.619], ["Hf", 0.9513, 0.0748, 0.6387], ["Hf", 0.6759, 0.8475, 0.6113], ["O", 0.724, 0.5226, 0.9505], ["O", 0.7809, 0.7574, 0.4978], ["O", 0.2422, 0.6902, 0.4939], ["O", 0.1688, 0.2959, 0.8906], ["O", 0.4642, 0.4063, 0.7343], ["O", 0.335, 0.3352, 0.6588], ["Hf", 0.6768, 0.7729, 0.7231], ["Ti", 0.3246, 0.5368, 0.8261], ["O", 0.5368, 0.7715, 0.877], ["Hf", 0.1349, 0.0992, 0.7302], ["O", 0.8421, 0.471, 0.6038], ["O", 0.4851, 0.8871, 0.5869], ["O", 0.629, 0.126, 0.9813], ["Ti", 0.6238, 0.6736, 0.9114], ["O", 0.2151, 0.1187, 0.8456], ["Hf", 0.2682, 0.8106, 0.7534], ["O", 0.9993, 0.7918, 0.9506], ["O", 0.2844, 0.8318, 0.6852], ["O", 0.3794, 0.8744, 0.9818], ["O", 0.2698, 0.4529, 0.9559], ["O", 0.8248, 0.5133, 0.8239], ["O", 0.2568, 0.9924, 0.7613], ["O", 0.7715, 0.2625, 0.7426], ["O", 0.2753, 0.1247, 0.6838], ["Ti", 0.7711, 0.1303, 0.5475], ["O", 0.6462, 0.396, 0.7914], ["O", 0.8473, 0.282, 0.5634], ["O", 0.7381, 0.1687, 0.4886], ["Hf", 0.9186, 0.3419, 0.7059], ["O", 0.4687, 0.7749, 0.7473], ["O", 0.1793, 0.4739, 0.5335], ["O", 0.5893, 0.0288, 0.6371], ["O", 0.406, 0.4051, 0.8495], ["Ti", 0.333, 0.4199, 0.5276], ["O", 0.095, 0.2754, 0.5939], ["Hf", 0.917, 0.6194, 0.6392], ["Ti", 0.6778, 0.0786, 0.6808], ["Ti", 0.171, 0.8682, 0.6438], ["Hf", 0.8838, 0.8718, 0.9107], ["O", 0.6512, 0.9762, 0.7308], ["O", 0.8774, 0.3696, 0.9819], ["O", 0.2402, 0.0461, 0.9464], ["O", 0.4455, 0.1489, 0.7714], ["O", 0.4818, 0.1566, 0.8624], ["O", 0.7425, 0.4127, 0.6799], ["Ti", 0.9636, 0.821, 0.7139], ["Ti", 0.7335, 0.3368, 0.6139], ["O", 0.8094, 0.9664, 0.6589], ["O", 0.5461, 0.6994, 0.9639], ["O", 0.8674, 0.3531, 0.4505], ["O", 0.9354, 0.9733, 0.4878], ["O", 0.2996, 0.2923, 0.4886], ["O", 0.7789, 0.9594, 0.9517], ["Hf", 0.8874, 0.8603, 0.5393], ["O", 0.086, 0.7767, 0.7487], ["O", 0.7863, 0.1221, 0.8129], ["O", 0.1354, 0.0265, 0.62], ["O", 0.0537, 0.5689, 0.5955], ["O", 0.1208, 0.1281, 0.4628], ["O", 0.1707, 0.4526, 0.828], ["O", 0.9121, 0.0401, 0.5747], ["O", 0.5495, 0.9528, 0.8172], ["Hf", 0.1684, 0.4778, 0.901], ["O", 0.5804, 0.7864, 0.6675], ["O", 0.4883, 0.6038, 0.8073], ["O", 0.0457, 0.7796, 0.5413], ["O", 0.9648, 0.493, 0.5059], ["O", 0.3741, 0.8741, 0.4622], ["O", 0.3542, 0.3334, 0.5777], ["O", 0.9631, 0.2393, 0.8491], ["Hf", 0.3799, 0.0538, 0.8199], ["O", 0.3399, 0.8483, 0.8182], ["Ti", 0.5111, 0.0453, 0.5703], ["Hf", 0.539, 0.3147, 0.88], ["Hf", 0.1757, 0.6614, 0.5554], ["O", 0.0419, 0.2001, 0.9568], ["O", 0.9804, 0.4948, 0.6826], ["Hf", 0.3846, 0.2405, 0.7206], ["O", 0.5019, 0.0402, 0.5064], ["O", 0.2774, 0.6134, 0.8743], ["O", 0.0139, 0.0185, 0.8926], ["O", 0.4201, 0.5811, 0.6659], ["O", 0.6275, 0.5407, 0.8715], ["O", 0.8523, 0.9187, 0.8448], ["O", 0.7355, 0.3275, 0.874], ["Hf", 0.2461, 0.1972, 0.6196], ["Hf", 0.1292, 0.2784, 0.8183], ["O", 0.6732, 0.7555, 0.7959], ["Ti", 0.9449, 0.0704, 0.8366], ["Ti", 0.4197, 0.4428, 0.6221], ["O", 0.9921, 0.5064, 0.9041], ["O", 0.8371, 0.7632, 0.5963], ["O", 0.5942, 0.6901, 0.5914], ["O", 0.5791, 0.4045, 0.6142]]}, "structure_after_r2scan": {"lattice_angstrom": [[10.88, 0.0, 0.0], [0.0, 10.88, 0.0], [0.0, 0.0, 30.12]], "sites_fractional": [["Si", 0.0165, 0.0243, 0.4505], ["Si", 0.2259, 0.2268, 0.4501], ["Si", 0.9586, 0.4701, 0.4558], ["Si", 0.2791, 0.7621, 0.452], ["Si", 0.4716, 0.984, 0.4597], ["Si", 0.767, 0.2465, 0.4459], ["Si", 0.5384, 0.5402, 0.4547], ["Si", 0.7116, 0.7079, 0.4561], ["Si", 0.1202, 0.3803, 0.409], ["Si", 0.3728, 0.1198, 0.4072], ["Si", 0.1254, 0.87, 0.4092], ["Si", 0.3874, 0.625, 0.4053], ["Si", 0.6195, 0.3747, 0.4092], ["Si", 0.8808, 0.1186, 0.3996], ["Si", 0.6229, 0.8738, 0.4131], ["Si", 0.8643, 0.6211, 0.4085], ["Si", 0.0035, 0.2547, 0.3606], ["Si", 0.2476, 0.9954, 0.3624], ["Si", 0.9965, 0.7469, 0.3641], ["Si", 0.2512, 0.5008, 0.3634], ["Si", 0.497, 0.2491, 0.3632], ["Si", 0.745, 0.9924, 0.3624], ["Si", 0.5044, 0.7561, 0.3619], ["Si", 0.7466, 0.4948, 0.3621], ["Si", 0.125, 0.125, 0.3161], ["Si", 0.375, 0.375, 0.3161], ["Si", 0.125, 0.625, 0.3161], ["Si", 0.375, 0.875, 0.3161], ["Si", 0.625, 0.125, 0.3161], ["Si", 0.875, 0.375, 0.3161], ["Si", 0.625, 0.625, 0.3161], ["Si", 0.875, 0.875, 0.3161], ["Si", 0.0, 0.0, 0.2709], ["Si", 0.25, 0.25, 0.2709], ["Si", 0.0, 0.5, 0.2709], ["Si", 0.25, 0.75, 0.2709], ["Si", 0.5, 0.0, 0.2709], ["Si", 0.75, 0.25, 0.2709], ["Si", 0.5, 0.5, 0.2709], ["Si", 0.75, 0.75, 0.2709], ["Si", 0.125, 0.375, 0.2258], ["Si", 0.375, 0.125, 0.2258], ["Si", 0.125, 0.875, 0.2258], ["Si", 0.375, 0.625, 0.2258], ["Si", 0.625, 0.375, 0.2258], ["Si", 0.875, 0.125, 0.2258], ["Si", 0.625, 0.875, 0.2258], ["Si", 0.875, 0.625, 0.2258], ["Si", 0.0, 0.25, 0.1806], ["Si", 0.25, 0.0, 0.1806], ["Si", 0.0, 0.75, 0.1806], ["Si", 0.25, 0.5, 0.1806], ["Si", 0.5, 0.25, 0.1806], ["Si", 0.75, 0.0, 0.1806], ["Si", 0.5, 0.75, 0.1806], ["Si", 0.75, 0.5, 0.1806], ["Si", 0.125, 0.125, 0.1355], ["Si", 0.375, 0.375, 0.1355], ["Si", 0.125, 0.625, 0.1355], ["Si", 0.375, 0.875, 0.1355], ["Si", 0.625, 0.125, 0.1355], ["Si", 0.875, 0.375, 0.1355], ["Si", 0.625, 0.625, 0.1355], ["Si", 0.875, 0.875, 0.1355], ["Si", 0.001, 0.9998, 0.0892], ["Si", 0.2513, 0.2491, 0.0887], ["Si", 0.9976, 0.5024, 0.0907], ["Si", 0.2486, 0.7521, 0.091], ["Si", 0.4972, 0.006, 0.09], ["Si", 0.7501, 0.249, 0.0907], ["Si", 0.501, 0.4996, 0.0897], ["Si", 0.7502, 0.7503, 0.089], ["Si", 0.1211, 0.3747, 0.0464], ["Si", 0.3806, 0.1331, 0.0403], ["Si", 0.1327, 0.8819, 0.0434], ["Si", 0.372, 0.6249, 0.0467], ["Si", 0.6287, 0.3757, 0.0447], ["Si", 0.8724, 0.1225, 0.0446], ["Si", 0.6222, 0.8793, 0.0463], ["Si", 0.8783, 0.6286, 0.0425], ["Si", 0.9799, 0.2662, 0.0016], ["Si", 0.2802, 0.984, 0.9964], ["Si", 0.0316, 0.734, 0.0006], ["Si", 0.2278, 0.5182, 0.0033], ["Si", 0.5322, 0.2382, 0.9953], ["Si", 0.7258, 0.0195, 0.9999], ["Si", 0.4755, 0.7724, 0.0049], ["Si", 0.7761, 0.4753, 0.0006], ["O", 0.5045, 0.3036, 0.948], ["Ti", 0.6611, 0.5664, 0.8073], ["O", 0.7063, 0.9604, 0.5575], ["O", 0.8018, 0.2022, 0.6525], ["Hf", 0.4422, 0.5912, 0.7329], ["O", 0.5676, 0.2225, 0.6989], ["O", 0.6346, 0.585, 0.7398], ["O", 0.0322, 0.9686, 0.6959], ["O", 0.8381, 0.8676, 0.7535], ["O", 0.2553, 0.7771, 0.6012], ["O", 0.0409, 0.7605, 0.6573], ["O", 0.0287, 0.0883, 0.7888], ["O", 0.3637, 0.5671, 0.583], ["Hf", 0.718, 0.955, 0.7969], ["Hf", 0.812, 0.3114, 0.8099], ["O", 0.0246, 0.2049, 0.6871], ["Hf", 0.9986, 0.4083, 0.5669], ["O", 0.2848, 0.6146, 0.7669], ["Ti", 0.135, 0.1336, 0.9132], ["Ti", 0.6374, 0.3629, 0.7259], ["O", 0.9716, 0.3431, 0.7739], ["Ti", 0.4926, 0.7879, 0.8196], ["O", 0.4689, 0.4914, 0.499], ["O", 0.1294, 0.6255, 0.9882], ["O", 0.368, 0.0984, 0.5879], ["O", 0.6414, 0.1872, 0.5778], ["O", 0.7863, 0.7108, 0.9028], ["Hf", 0.8144, 0.4934, 0.8941], ["O", 0.8285, 0.7091, 0.6926], ["O", 0.2142, 0.2525, 0.7598], ["Hf", 0.4406, 0.7183, 0.6188], ["Hf", 0.9482, 0.0722, 0.641], ["Hf", 0.6761, 0.8467, 0.6126], ["O", 0.7223, 0.5201, 0.9527], ["O", 0.7802, 0.7537, 0.5005], ["O", 0.2425, 0.6853, 0.495], ["O", 0.1636, 0.295, 0.8923], ["O", 0.4604, 0.4074, 0.7365], ["O", 0.3327, 0.3346, 0.6604], ["Hf", 0.6757, 0.7723, 0.7238], ["Ti", 0.3213, 0.5373, 0.8274], ["O", 0.5332, 0.7732, 0.879], ["Hf", 0.1335, 0.0967, 0.7315], ["O", 0.8434, 0.4669, 0.6058], ["O", 0.4871, 0.8834, 0.5876], ["O", 0.6287, 0.1257, 0.9844], ["Ti", 0.6206, 0.675, 0.9128], ["O", 0.2131, 0.1172, 0.8487], ["Hf", 0.2655, 0.8111, 0.7557], ["O", 0.9954, 0.7946, 0.9534], ["O", 0.2778, 0.8347, 0.688], ["O", 0.3784, 0.8738, 0.9846], ["O", 0.2658, 0.4579, 0.9565], ["O", 0.8209, 0.5158, 0.8262], ["O", 0.255, 0.9929, 0.7641], ["O", 0.7694, 0.2634, 0.7449], ["O", 0.2741, 0.125, 0.6861], ["Ti", 0.7732, 0.128, 0.548], ["O", 0.6441, 0.3991, 0.7924], ["O", 0.851, 0.2774, 0.5652], ["O", 0.7342, 0.169, 0.4897], ["Hf", 0.9169, 0.3422, 0.7082], ["O", 0.4644, 0.7753, 0.7493], ["O", 0.1803, 0.4692, 0.5365], ["O", 0.5863, 0.0272, 0.6382], ["O", 0.4026, 0.4088, 0.8542], ["Ti", 0.3345, 0.4167, 0.5287], ["O", 0.0958, 0.2765, 0.597], ["Hf", 0.9167, 0.6176, 0.6405], ["Ti", 0.6739, 0.0774, 0.682], ["Ti", 0.1704, 0.8644, 0.6444], ["Hf", 0.881, 0.8716, 0.9124], ["O", 0.6476, 0.9762, 0.7324], ["O", 0.8772, 0.369, 0.9853], ["O", 0.2374, 0.0441, 0.9488], ["O", 0.4417, 0.1542, 0.775], ["O", 0.4774, 0.1577, 0.8658], ["O", 0.7408, 0.4112, 0.6821], ["Ti", 0.9622, 0.8192, 0.7161], ["Ti", 0.7337, 0.3326, 0.6145], ["O", 0.8047, 0.964, 0.661], ["O", 0.5462, 0.6988, 0.9662], ["O", 0.8684, 0.3514, 0.4557], ["O", 0.9345, 0.9759, 0.4905], ["O", 0.2989, 0.288, 0.4908], ["O", 0.7761, 0.9564, 0.954], ["Hf", 0.888, 0.8577, 0.5407], ["O", 0.0825, 0.7783, 0.7526], ["O", 0.7822, 0.1221, 0.8148], ["O", 0.1335, 0.025, 0.6233], ["O", 0.0541, 0.5671, 0.5975], ["O", 0.1199, 0.1276, 0.4657], ["O", 0.1692, 0.4491, 0.8292], ["O", 0.9112, 0.0362, 0.5774], ["O", 0.5468, 0.9535, 0.8196], ["Hf", 0.1654, 0.4766, 0.9012], ["O", 0.578, 0.7863, 0.6687], ["O", 0.4858, 0.6046, 0.8092], ["O", 0.0472, 0.7792, 0.5441], ["O", 0.9682, 0.4986, 0.5077], ["O", 0.3715, 0.8735, 0.4658], ["O", 0.3554, 0.3292, 0.5791], ["O", 0.9577, 0.2385, 0.8517], ["Hf", 0.3783, 0.0544, 0.8223], ["O", 0.3365, 0.8468, 0.8207], ["Ti", 0.5123, 0.0423, 0.5712], ["Hf", 0.5356, 0.3154, 0.8833], ["Hf", 0.1753, 0.6582, 0.5565], ["O", 0.0413, 0.1991, 0.9591], ["O", 0.9778, 0.4959, 0.6854], ["Hf", 0.3817, 0.2413, 0.723], ["O", 0.5006, 0.0402, 0.5077], ["O", 0.2708, 0.6159, 0.8745], ["O", 0.0088, 0.0188, 0.8949], ["O", 0.4196, 0.5795, 0.6667], ["O", 0.6248, 0.5421, 0.8735], ["O", 0.8462, 0.9198, 0.8469], ["O", 0.7312, 0.3287, 0.876], ["Hf", 0.2461, 0.1953, 0.6214], ["Hf", 0.1239, 0.2752, 0.8194], ["O", 0.6703, 0.756, 0.7973], ["Ti", 0.94, 0.0708, 0.8386], ["Ti", 0.419, 0.4389, 0.6232], ["O", 0.99, 0.5068, 0.907], ["O", 0.8388, 0.7639, 0.5987], ["O", 0.5992, 0.6862, 0.5932], ["O", 0.5795, 0.4007, 0.6169]]}, "definitions": "The barrier for holes is the channel's valence edge less the insulator's, and that for electrons is the insulator's conduction edge less the channel's. By our own rule, the glass's valence edge passes over one filled level for every 20 anions, which in oxides usually puts it 0.2 to 0.7 eV under the highest, and with nitrogen can put it further. Its conduction edge passes over up to as many empty levels that are spread over fewer than ten atoms.", "run_times": ["r²SCAN and HSE06 on the channel's crystal in our DFT code (8 atoms): 26 s on 16 vCPUs (Intel Xeon).", "melt, quench and vibrations of the glass with PET-MAD, 6 runs (105 atoms): 1,919 to 3,175 s each on 4 vCPUs (AMD EPYC).", "r²SCAN relaxation of the glass in our DFT code, 6 runs (105 atoms): 136 to 359 s each on 16 vCPUs (AMD EPYC).", "levels of the glass in our DFT code, once with HSE06 and twice with dielectric-dependent PBE0, 6 runs (105 atoms): 445 to 846 s each on 16 vCPUs (AMD EPYC, Intel Xeon).", "melt and quench of the insulator on the channel with PET-MAD, 10 runs (215 atoms): 458 to 1,498 s each on 16 vCPUs (AMD EPYC, Intel Xeon).", "r²SCAN relaxation of the stack in our DFT code, 10 runs (215 atoms): 150 to 654 s each on 16 vCPUs (AMD EPYC, Intel Xeon)."]}